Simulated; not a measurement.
{"formula": "YGaI4", "space_group": "C2/m", "property": "spin–orbit splittings at the band edges", "method": {"name": "r²SCAN with spin–orbit coupling", "program": "dft", "known_error": "In our tests on 11 semiconductors with no atom heavier than tellurium, r²SCAN's split-off energies were typically 5% under the measured ones (in Carrier and Wei, arXiv:cond-mat/0403409), while its gaps are usually too narrow, and its spin splittings have had only one test against measurement (Sakano et al., arXiv:1205.3005)."}, "notes": ["The bands, and so the gap, were made self-consistent with spin–orbit coupling, with no atom moved.", "The crystal has an inversion, which with time reversal keeps every level twofold, so no band's spins are split.", "Coordinates of k are in the reciprocal axes of the conventional cell.", "The remaining notes are on the crystal's structure and ground state.", "The gap of a halide in r²SCAN+rVV10 is typically 25 to 35% too narrow, by our tests."], "structure": {"cell": {"a": 15.622, "b": 4.401, "c": 7.963, "beta": 119.02}, "sites": [["Y", "2a", 0, 0, 0], ["Ga", "2d", 0, 0.5, 0.5], ["I", "4i", 0.1258, 0, 0.8157], ["I", "4i", 0.3712, 0, 0.7226]], "relaxed_in": "r²SCAN+rVV10", "starting_structure": "a calculated one from the Alexandria database"}, "values": {"r²SCAN_gap_without_the_coupling_eV": 1.39, "r²SCAN_gap_with_the_coupling_eV": 1.33, "valence_top_at": "zone-boundary point k = (0, 0, 0.5)", "conduction_bottom_at": "zone-boundary point k = (1, 0, 0)", "valence_spin_splitting_meV": 0, "valence_spin_splitting_coefficient_α_eV_Å": 0, "conduction_spin_splitting_meV": 0, "conduction_spin_splitting_coefficient_α_eV_Å": 0}, "ground_state": {"method": "r²SCAN+rVV10", "program": "dft", "energy_above_hull_meV_per_atom": 54, "magnetic_order": "none"}, "notes_on_the_results": {"notes": ["Without the coupling, neither edge is a threefold level that lies clear of the other bands, so no split-off energy is given."]}, "run_times": {"this_property": ["r²SCAN single point, 2 runs (6 atoms): 14 s (45 k-points) and 22 s (200 k-points) on 4 vCPUs (Intel Xeon).", "r²SCAN single point with band energies, 2 runs (6 atoms, 45 k-points): 8 s (bands at 22 k-points) and 29 s (bands at 93 k-points) on 4 vCPUs (Intel Xeon).", "r²SCAN+SOC single point with band energies (6 atoms, 45 k-points, with a search for the band edges over many further k-points): 9 s on 16 vCPUs (AMD EPYC).", "Together these used 7.3 vCPU-minutes."]}}